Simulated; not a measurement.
{"formula": "Sr2MgSi2O7", "space_group": "P-42_1m", "property": "relaxed structure and ground state", "method": {"name": "MS2", "program": "VASP 6.6.1", "in_general": "The crystal is relaxed with density functional theory in VASP, a plane-wave PAW code, using MS2, a meta-GGA functional, with spin. DFT starts from a learned potential's guess (PET-MAD or PET-OMat) where that lies near the starting structure, and from the starting structure too where the guess goes far. A few collinear magnetic orders are tried wherever a moment survives, and the relaxation keeps the starting symmetry unless such an order lowers it. All this is at 0 K, for perfectly ordered crystals, without zero-point energy, spin–orbit coupling, a Hubbard U or long-range dispersion forces. VASP gives the energies, forces and stresses, and our own optimiser moves the atoms and the cell, with the stress corrected for the finite cutoff. In our tests, runs on one structure settled in states up to 0.17 eV per atom apart, and volumes were up to 8% too small."}, "values": {"volume_Å3_per_atom": 13.78, "density_g_per_cm3": 3.69, "formation_energy_eV_per_atom": -3.049, "band_gap_eV": 4.9, "least_direct_gap_eV": 5.17, "magnetic_order": "none"}, "structure": {"cell": {"a": 8.007, "c": 5.16}, "sites": [["Sr", "4e", 0.1652, 0.6652, 0.4919], ["Mg", "2a", 0, 0, 0], ["Si", "4e", 0.3613, 0.8613, 0.056], ["O", "2c", 0, 0.5, 0.8348], ["O", "4e", 0.3606, 0.8606, 0.745], ["O", "8f", 0.079, 0.1899, 0.8013]], "relaxed_in": "MS2", "starting_structure": "a measured one from the Crystallography Open Database", "before_relaxation": {"space_group": "P-42_1m", "cell": {"a": 8.011, "c": 5.164}, "sites": [["Sr", "4e", 0.1659, 0.6659, 0.4926], ["Mg", "2a", 0, 0, 0], ["Si", "4e", 0.3647, 0.8647, 0.0542], ["O", "2c", 0, 0.5, 0.842], ["O", "4e", 0.3616, 0.8616, 0.7494], ["O", "8f", 0.0788, 0.1947, 0.8111]]}}, "measured": ["Measured at 293 K: a = 8.011 Å and c = 5.164 Å (Endo et al., Inorganic Chemistry, 2010; COD 4317123). The relaxed volume is 0.2% smaller. In the measured cell, the relaxed fractional coordinates put every atom within 0.07 Å of its measured place."], "notes_on_the_results": {"notes": ["Relaxed Sr₂MgSi₂O₇: space group P-42_1m, 24 atoms in the primitive cell, 13.78 Å³ per atom, 3.69 g/cm³", "Neighbours: Sr has 8 O at 2.55 to 2.78 Å. Mg has 4 O at 1.94 Å [MgO₄ tetrahedron, angles 106 to 116°]. Si has 4 O (1 at 1.61, 2 at 1.63 and 1 at 1.67 Å) [SiO₄ tetrahedron, angles 102 to 117°]. O1 has 2 Si at 1.67 Å (141° apart) and 2 Sr at 2.57 Å. O2 has 1 Si at 1.61 Å and 3 Sr (1 at 2.57 and 2 at 2.74 Å). O3 has 1 Si at 1.63 Å, 1 Mg at 1.94 Å and 2 Sr at 2.55 and 2.78 Å. The shortest Mg–Si distance is 3.11 Å, Si–Si 3.14 Å, Sr–Si 3.16 Å, Sr–Sr 3.74 Å and Sr–Mg 3.92 Å.", "Formation energy: −3.049 eV per atom, from fcc Sr (space group Fm-3m), hcp Mg (space group P6_3/mmc), Si (space group Fd-3m) and O₂ molecules.", "Magnetism: no moments survive from a start with parallel spins.", "Band gap (MS2): 4.90 eV, indirect, from Z to Γ. The least direct gap is 5.17 eV, at Γ."]}, "run_times": {"this_calculation": ["VASP, MS2 single point, 2 runs (24 atoms): 7.3 min (16 k-points, spin-polarised, light settings) and 7.8 min (72 k-points) on 4 vCPUs (AMD EPYC).", "The learned potential PET-OMat, finite-difference Hessian to precondition DFT's relaxation (24 atoms): 9 s on 4 vCPUs (Intel Xeon).", "VASP, MS2 relaxation (24 atoms, 16 k-points, 3 steps): 3.2 min on 16 vCPUs (Intel Xeon).", "VASP, MS2 single point with band energies (24 atoms, 24 k-points, bands at 51 k-points): 4.6 min on 16 vCPUs (AMD EPYC).", "Together these used 3.1 vCPU-hours."]}}